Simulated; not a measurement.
{"formula": "LuBi3O6", "space_group": "R-3", "property": "refractive index and optical absorption", "method": {"name": "r²SCAN with spin–orbit coupling, by independent particles, with the shift that would give HSE06's gap without the coupling, and without excitons, local fields or phonons", "program": "dft", "known_error": "In our tests it missed 15 measured gaps of compounds of Tl, Pb or Bi by 0.4 eV on average, mostly too low, and eight refractive indices were 4% too high."}, "notes": ["Each transition is smeared by 0.1 eV, which limits how well an onset is placed.", "r²SCAN puts lutetium's filled 4f level too high, so it may form the valence top here or mix into it, where a real crystal's doesn't.", "The remaining notes are on the crystal's structure and ground state.", "With spin–orbit coupling a gap in r²SCAN is usually too narrow, so it needn't be nearer the real one than the gap without."], "values": {"refractive_index_at_long_wavelengths": 2.32, "electronic_permittivity": 5.39, "refractive_index_at_589_nm": 2.45, "refractive_index_at_589_nm_by_polarisation": {"across c": 2.5, "along c": 2.36}, "birefringence_at_long_wavelengths": 0.084, "birefringence_at_589_nm": 0.134, "abbe_number": 12, "onset_of_direct_absorption_at_1_per_μm_eV": 3.25, "onset_above_band_gap_eV": 0.05, "onset_of_direct_absorption_at_10_per_μm_eV": 3.57, "direct_absorption_at_589_nm_per_μm": 0, "efficiency_of_an_ideal_solar_cell_0.5_μm_thick_by_direct_absorption_percent": 2.5}, "structure": {"cell": {"a": 10.336, "c": 10.951}, "sites": [["Lu", "3a", 0, 0, 0], ["Lu", "3b", 0, 0, 0.5], ["Bi", "18f", 0.0494, 0.257, 0.2058], ["O", "18f", 0.021, 0.1737, 0.869], ["O", "18f", 0.0526, 0.202, 0.3921]], "relaxed_in": "r²SCAN", "starting_structure": "a calculated one from the Materials Project"}, "ground_state": {"method": "r²SCAN", "program": "dft", "energy_above_hull_meV_per_atom": 67, "magnetic_order": "none"}, "notes_on_the_results": {"notes": ["Every transition is moved up by 0.68 eV, which without the coupling would make the least direct gap 3.58 eV, as in HSE06. The coupling narrows r²SCAN's least direct gap by 0.33 eV, to 2.57 eV, which the shift makes 3.25 eV. It narrows r²SCAN's band gap by 0.26 eV, and the same change turns the 3.45 eV in HSE06 into 3.20 eV.", "Some polarisation reaches 1 per μm at 3.25 eV, and at 3.56 eV all of them do, a spread of 0.31 eV. By axis, it is first reached at 3.25 eV across c and 3.56 eV along c.", "Up to 10 eV, the mean ε₂, smoothed, has peaks of 6.6 at 5.7 eV and 5.8 at 7.8 eV.", "Sunlight (AM1.5G) offers 1.1 mA/cm² above the band gap of 3.20 eV, of which a film 500 nm thick on a mirror, with no reflection at its front, absorbs 0.9 by direct transitions. With only the radiative loss of a perfect absorber with that gap, a film's efficiency would be 2.5%.", "Without the coupling, by the same functional and shift, absorption would reach 1 per μm at 3.58 eV, which is 0.13 eV above its band gap of 3.45 eV; the spread between polarisations would be 0.48 eV; the index at 589 nm would be 2.36; the Abbe number would be 16.9; a film's efficiency would be 0.9%.", "The remaining notes are on the crystal's structure and ground state.", "Without spin–orbit coupling, a wide gap in r²SCAN of an oxide of Bi is typically within about 10% of the measured edge of absorption."]}, "run_times": {"this_property": ["r²SCAN single point (20 atoms, 54 k-points): 15 s on 4 vCPUs (AMD EPYC).", "HSE06 single point with band energies (20 atoms, 54 k-points, bands at 2 k-points): 34 s on 16 vCPUs (AMD EPYC).", "r²SCAN+SOC single point with band energies (20 atoms, 54 k-points, with a search for the band edges over many further k-points): 18 s on 16 vCPUs (AMD EPYC).", "r²SCAN+SOC single point with independent-particle optics (20 atoms, 54 k-points, 1,458-point k-mesh for the optics, 158 empty bands): 55 min on 32 vCPUs (AMD EPYC).", "r²SCAN single point with independent-particle optics (20 atoms, 54 k-points, 1,458-point k-mesh for the optics, 79 empty bands): 3.5 min on 16 vCPUs (AMD EPYC).", "r²SCAN single point with independent-particle optics (20 atoms, 54 k-points, 79 empty bands): 12 min on 4 vCPUs (AMD EPYC).", "Together these used 31 vCPU-hours."]}}